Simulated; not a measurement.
{"formula": "Li3CoH6", "space_group": "C2/m", "property": "effective masses", "method": {"name": "r²SCAN without spin–orbit coupling or phonons, as the bare bands' conductivity masses, averaged over each edge's carriers at 300 K", "program": "The DFT code and BoltzTraP2 26.3.1"}, "notes": ["A carrier's mass is the harmonic mean over directions.", "The distance to the next band is the least at one k-point, among the states within 0.1 eV of the edge.", "Values are capped at 50 mₑ. A heavier mass is only rough, and the interpolation's noise can make it far too light.", "Coordinates of k are in the reciprocal axes of the conventional cell.", "The remaining notes are on the crystal's structure and ground state.", "The gap in r²SCAN is typically 20 to 30% too narrow, by our tests."], "caution": "Some of these results are doubtful; see the notes after them.", "values": {"electron_mass_mₑ": 1.1, "electron_masses_by_direction_mₑ": {"at 6° from the normal to the bc plane": 0.87, "along b": 1.1, "at 6° from c": 1.4}, "electron_density_of_states_mass_mₑ": 2.2, "effective_density_of_conduction_states_at_300_K_per_cm3": 8.1e+19, "conduction_bottom_at": "zone-boundary point k = (0.5, 0.5, −0.5)", "distance_to_the_next_conduction_band_eV": 1.91, "hole_mass_mₑ": 27, "hole_masses_by_direction_mₑ": {"at 11° from the normal to the ab plane": 21, "along b": 32, "at 11° from a": 32}, "hole_density_of_states_mass_mₑ": "over 50", "valence_top_at": "zone-boundary point k = (1, 0, 0)", "distance_to_the_next_valence_band_eV": 0.0}, "structure": {"cell": {"a": 7.988, "b": 4.626, "c": 4.647, "beta": 124.48}, "sites": [["Li", "2a", 0, 0, 0], ["Li", "4i", 0.2453, 0, 0.7333], ["Co", "2d", 0, 0.5, 0.5], ["H", "4i", 0.279, 0, 0.1895], ["H", "8j", 0.0492, 0.2695, 0.3267]], "relaxed_in": "r²SCAN", "starting_structure": "a calculated one from the Alexandria database"}, "ground_state": {"method": "r²SCAN", "program": "dft", "energy_above_hull_meV_per_atom": 25, "magnetic_order": "none"}, "notes_on_the_results": {"notes": ["The valence band comes within 0.02 eV of its top at the zone-boundary point k = (0.5, 0.5, −0.5) too.", "Holes, whose edge lies at the zone-boundary point k = (1, 0, 0): 21.1 mₑ at 11° from the normal to the ab plane, 31.7 along b and 32.2 at 11° from a, with a harmonic mean of 27.3. Their band comes within 0.02 eV of that edge at the zone-boundary point k = (0.5, 0.5, −0.5), where the gap counts as direct. Their density-of-states mass, with all bands and valleys, is 58 mₑ. At the edge's own wavevector, the next band lies 0.06 eV lower. Among the states within 0.1 eV of the edge, that vertical distance falls to zero.", "HSE06 puts the valence top at zone-boundary point k = (0, 0, 0.5), so the holes' masses may differ from these.", "The remaining notes are on the crystal's structure and ground state.", "The crystal lies 25 meV per atom above another structure of this formula, one from our own calculations in space group P-31c."], "on_the_method": {"known_error": "We have no test on bands as narrow as its holes', whose masses depend strongly on the functional, and whose real carriers often hop as small polarons."}}, "run_times": {"this_property": ["r²SCAN single point with band energies, 3 runs (10 atoms, 5×5×5 k-mesh): from 7 s (bands at 264 k-points) to 9 s (bands at 286 k-points) on 4 vCPUs, summing to 25 s.", "r²SCAN single point with band energies, 2 runs (10 atoms, 5×5×5 k-mesh, bands at 320 k-points): 5 to 6 s each on 16 vCPUs (AMD EPYC).", "BoltzTraP2, band interpolation and Boltzmann transport (10 atoms, 4 bands, 727 irreducible k-points): 19 s on 4 vCPUs (AMD EPYC).", "Together these used 5.9 vCPU-minutes."]}}